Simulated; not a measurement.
{"material": "amorphous SiO₂/largely crystalline HfO₂ with an oxide layer of 75% Mo and 25% Tc", "family": "dipole layers between amorphous silica and largely crystalline hafnia", "design": {"dopant": "Tc", "codopant": "Mo", "share": 75}, "added_cations_1e14_per_cm2": {"Mo": 5.44, "Tc": 1.81}, "method": "Learned potentials made this structure. NEP89 quenched the two films, and PET-MAD relaxed them, and then, with every mass set to 25 u, melted the middle of the stack at 5000 K, held it at 3200 K for 4.5 ps, cooled it to 1400 K in 9 ps and then to 100 K, and relaxed it. r²SCAN at 500 eV (PAW, Γ point, dipole correction) then relaxed it for up to 12 steps, towards 0.12 eV/Å. Atoms tagged 0 stayed where the potentials put them, and those tagged 2 moved as one body. The undoped stacks' and crystalline oxides' values were calculated beforehand in the DFT code, with the same PAW files. A threshold shift is the vacuum step of a blank, which is the same stack with a layer of HfO₂, less this stack's. In trials with Tc alone, no chain of bonds joined the silica to the hafnia in 8 of 11 cells. The shift of such a cell is that of two separate faces with the oxide between them, and not of a bonded gate stack.", "check_against_measurements": "This method missed its check: for six elements, differences between mean shifts were 0.32 V off, where 0.25 was allowed and predicting no change gives 0.44. That supports a large change's direction, and not its size. The other quantities are unchecked. No measured shift was compared for Mo. No measured shift was compared for Tc.", "limits": "There is no silicon channel, gate metal or fixed charge, and the layer was put at the interface by hand. The potentials have no explicit long-range electrostatics. PET-MAD's energies favour large dipoles more than r²SCAN's do, so it probably exaggerates differences between layers. The slab's free faces can set its gap. The melt's height is fixed by an assumed volume for each oxide, which the added thickness mostly repeats.", "note": "This is one small glass. Its step scatters from glass to glass by 0.6 to 1.2 V, depending on the layer, so only the mean of many is a prediction. A state's shares are as the DFT code divides it among the atoms, and another division would give other shares.", "zero_of_the_shifts": "The blank only adds HfO₂ to HfO₂, which should shift nothing, yet its vacuum step lies 0.26 ± 0.05 V from that of the stack with no layer, for an unknown cause. So the zero of these shifts is unsure by about that much, and those from the blank were mostly more negative than the measured ones.", "left_out_of_the_mean_because": "the gap was under 0.2 eV", "r2SCAN": {"vacuum_step_hafnia_less_silica_eV": -2.766, "slab_gap_eV": 0.015, "highest_filled_state_shares": {"O": 0.95, "Si": 0.05, "Hf": 0.0, "Mo": 0.0, "Tc": 0.0}, "lowest_empty_state_shares": {"O": 0.47, "Si": 0.0, "Hf": 0.01, "Mo": 0.1, "Tc": 0.42}, "threshold_shift_V": 1.266, "largest_force_left_eV_per_angstrom": 0.115, "dopants": {"Mo": {"effective_coordination_number": 4.6, "oxygen_bond_angstrom": 1.839, "share_of_its_oxygens_on_Si": 0.1, "share_of_its_oxygens_on_Hf": 0.55}, "Tc": {"effective_coordination_number": 4.32, "oxygen_bond_angstrom": 1.765, "share_of_its_oxygens_on_Si": 0.1, "share_of_its_oxygens_on_Hf": 0.2}}, "Si_O_Si_bridges": 46, "oxygens_on_one_Si": 5, "O_O_bonds": 0}, "structure_from_the_learned_potentials": {"cell_angstrom": [10.5, 10.5, 31.0], "elements": "O Si O O O O Si O O O Si O O O Si O O Si O Si O Si O O O Si O Si Si O Si Si O O O O Si O O O O O Si O O O O O Si Si Si Si O O O O O O O O Si O O Si Si Si O O Si O Si O O Hf O Hf Hf Hf Hf O Hf O Hf Hf O O Hf O Hf O Hf O Hf O O Hf O O O Hf O Hf O O O O O O O O O O Hf O O O O O O O O O O O Hf Hf Hf O Hf O O Hf O O O O Hf O Hf O Hf O O O Mo O O O Mo O O O Tc O Mo O O O Mo O O Mo O O O O O O O O O O O Mo O Tc O", "tags": "010100001001101001000101011101000010001111011110110101011011111010010011112211221221121212112222111112212221122121222111122212211112121112222121111111111111111111111111111111111", "positions_angstrom": [[2.121, 7.28, 5.14], [6.108, 8.616, 9.898], [10.264, 1.556, 7.875], [4.641, 9.434, 15.615], [2.691, 8.242, 7.63], [8.355, 8.876, 6.695], [4.831, 10.38, 6.024], [0.05, 10.174, 5.915], [5.87, 2.683, 12.708], [6.27, 8.581, 8.263], [0.687, 0.964, 6.652], [2.34, 9.546, 11.614], [10.46, 2.323, 10.277], [10.127, 7.461, 5.511], [0.995, 9.043, 12.393], [0.096, 8.623, 7.927], [5.405, 4.219, 6.29], [5.103, 5.718, 10.078], [1.073, 3.748, 7.48], [0.381, 2.865, 8.634], [3.674, 9.359, 5.446], [9.234, 3.438, 10.305], [3.021, 3.514, 5.617], [7.578, 9.032, 10.497], [0.8, 4.905, 5.156], [1.101, 6.043, 13.242], [10.135, 2.902, 17.584], [4.619, 1.958, 13.417], [0.868, 6.426, 5.724], [3.547, 5.639, 10.359], [1.425, 3.586, 5.905], [3.498, 0.993, 8.247], [4.831, 1.484, 5.55], [4.603, 10.494, 7.616], [5.857, 4.568, 10.894], [6.742, 6.724, 6.533], [9.913, 8.779, 6.465], [4.023, 2.496, 7.849], [3.224, 0.815, 9.815], [9.211, 8.737, 15.413], [8.349, 9.564, 12.954], [9.458, 4.846, 11.105], [6.857, 8.356, 6.777], [1.505, 4.036, 9.676], [1.32, 7.664, 13.213], [9.384, 3.765, 8.737], [5.741, 7.15, 10.464], [1.055, 6.288, 7.343], [1.943, 5.451, 10.288], [8.855, 5.574, 12.408], [1.317, 7.613, 8.233], [8.634, 8.6, 11.64], [0.813, 2.128, 5.502], [10.229, 8.827, 11.356], [2.126, 0.716, 7.394], [4.03, 0.871, 12.359], [10.222, 8.341, 17.991], [6.137, 9.443, 5.781], [7.848, 2.853, 10.954], [1.431, 6.938, 9.702], [3.646, 10.415, 11.11], [7.773, 0.557, 15.126], [1.524, 5.444, 11.841], [5.452, 5.758, 6.904], [6.782, 3.684, 11.863], [3.242, 7.932, 6.112], [4.287, 6.706, 6.297], [4.933, 9.572, 10.541], [4.372, 2.923, 6.306], [5.309, 5.519, 8.51], [2.706, 3.955, 14.946], [8.353, 7.072, 12.051], [4.313, 9.699, 22.095], [6.037, 8.45, 21.667], [2.615, 3.35, 23.838], [4.366, 4.764, 24.324], [4.218, 0.582, 20.216], [9.611, 3.103, 21.783], [4.365, 10.011, 24.338], [6.12, 5.876, 24.044], [9.575, 8.284, 21.728], [9.614, 3.346, 23.843], [0.865, 4.762, 24.324], [0.936, 5.752, 20.561], [9.583, 1.767, 20.03], [2.615, 0.624, 24.042], [0.853, 0.479, 20.506], [4.364, 8.638, 25.81], [7.921, 0.538, 20.713], [7.861, 3.389, 25.797], [8.078, 5.715, 20.223], [4.423, 7.045, 22.058], [9.616, 2.096, 25.426], [2.614, 8.598, 23.854], [4.362, 3.392, 25.795], [0.866, 10.01, 24.338], [7.576, 7.072, 18.758], [9.722, 4.36, 20.151], [0.921, 9.713, 22.168], [2.66, 3.017, 21.756], [6.14, 10.113, 20.281], [7.867, 4.762, 24.328], [0.865, 6.196, 25.855], [7.809, 9.656, 22.239], [4.366, 0.953, 25.855], [6.112, 3.352, 23.84], [6.113, 8.599, 23.855], [0.786, 1.915, 21.983], [2.572, 9.725, 20.151], [0.866, 0.952, 25.856], [0.868, 3.39, 25.795], [1.994, 5.286, 14.371], [2.616, 7.343, 25.434], [2.74, 6.911, 20.269], [7.871, 6.196, 25.858], [9.615, 0.619, 24.047], [6.117, 0.624, 24.044], [0.842, 4.453, 22.187], [7.192, 2.43, 19.987], [6.078, 5.007, 20.555], [5.378, 7.383, 19.922], [9.617, 5.874, 24.04], [9.613, 8.596, 23.853], [4.365, 6.197, 25.854], [6.2, 3.211, 21.661], [7.864, 10.01, 24.34], [6.116, 2.1, 25.425], [7.769, 1.607, 17.581], [2.63, 8.405, 21.732], [10.032, 5.704, 13.511], [7.91, 1.861, 22.222], [2.616, 2.1, 25.424], [7.873, 4.414, 18.374], [2.614, 5.876, 24.039], [7.96, 4.473, 22.119], [2.491, 1.685, 20.258], [6.15, 0.779, 16.382], [7.866, 0.951, 25.86], [9.617, 7.342, 25.434], [0.866, 8.637, 25.81], [6.117, 7.345, 25.436], [0.922, 7.211, 21.996], [7.861, 8.636, 25.811], [4.337, 4.463, 22.133], [8.616, 2.837, 18.541], [5.471, 2.678, 16.937], [4.702, 2.583, 19.391], [4.386, 0.3, 17.948], [4.282, 5.769, 20.56], [9.758, 6.881, 20.246], [5.162, 1.251, 14.757], [0.382, 10.092, 13.517], [1.038, 1.605, 16.792], [4.374, 5.206, 18.705], [3.521, 9.517, 16.886], [3.598, 4.377, 16.212], [2.628, 2.598, 17.795], [6.644, 9.41, 17.377], [9.201, 10.124, 14.495], [4.157, 8.223, 17.997], [2.673, 4.498, 20.378], [6.129, 7.782, 17.952], [2.301, 0.352, 16.254], [2.062, 8.182, 16.541], [1.524, 2.906, 15.552], [9.554, 9.787, 20.371], [0.845, 0.745, 18.315], [1.145, 5.999, 18.402], [4.544, 1.913, 21.812], [3.484, 3.078, 13.821], [7.592, 4.676, 12.888], [10.339, 6.431, 16.056], [10.275, 0.846, 15.81], [4.174, 3.465, 17.881], [7.712, 7.227, 21.631], [0.71, 7.225, 17.232], [5.976, 6.794, 16.612]]}, "structure_after_r2SCAN": {"cell_angstrom": [10.5, 10.5, 31.0], "elements": "O Si O O O O Si O O O Si O O O Si O O Si O Si O Si O O O Si O Si Si O Si Si O O O O Si O O O O O Si O O O O O Si Si Si Si O O O O O O O O Si O O Si Si Si O O Si O Si O O Hf O Hf Hf Hf Hf O Hf O Hf Hf O O Hf O Hf O Hf O Hf O O Hf O O O Hf O Hf O O O O O O O O O O Hf O O O O O O O O O O O Hf Hf Hf O Hf O O Hf O O O O Hf O Hf O Hf O O O Mo O O O Mo O O O Tc O Mo O O O Mo O O Mo O O O O O O O O O O O Mo O Tc O", "tags": "010100001001101001000101011101000010001111011110110101011011111010010011112211221221121212112222111112212221122121222111122212211112121112222121111111111111111111111111111111111", "positions_angstrom": [[2.121, 7.28, 5.14], [6.173, 8.615, 9.887], [10.264, 1.556, 7.875], [4.775, 9.338, 15.364], [2.691, 8.242, 7.63], [8.355, 8.876, 6.695], [4.831, 10.38, 6.024], [0.05, 10.174, 5.915], [5.988, 2.677, 12.705], [6.27, 8.581, 8.263], [0.687, 0.964, 6.652], [2.448, 9.519, 11.581], [10.55, 2.368, 10.295], [10.127, 7.461, 5.511], [1.087, 9.036, 12.316], [0.096, 8.623, 7.927], [5.405, 4.219, 6.29], [5.162, 5.733, 10.078], [1.073, 3.748, 7.48], [0.381, 2.865, 8.634], [3.674, 9.359, 5.446], [9.303, 3.464, 10.331], [3.021, 3.514, 5.617], [7.664, 9.034, 10.441], [0.8, 4.905, 5.156], [1.168, 6.047, 13.218], [10.42, 2.917, 17.44], [4.717, 1.964, 13.372], [0.868, 6.426, 5.724], [3.61, 5.69, 10.408], [1.425, 3.586, 5.905], [3.498, 0.993, 8.247], [4.831, 1.484, 5.55], [4.603, 10.494, 7.616], [5.92, 4.57, 10.883], [6.742, 6.724, 6.533], [9.913, 8.779, 6.465], [4.023, 2.496, 7.849], [3.261, 0.821, 9.822], [9.312, 8.824, 15.328], [8.46, 9.623, 12.866], [9.517, 4.889, 11.093], [6.857, 8.356, 6.777], [1.566, 4.091, 9.635], [1.372, 7.666, 13.163], [9.401, 3.756, 8.755], [5.832, 7.149, 10.47], [1.055, 6.288, 7.343], [2.013, 5.49, 10.288], [8.923, 5.612, 12.404], [1.317, 7.613, 8.233], [8.73, 8.627, 11.575], [0.813, 2.128, 5.502], [10.324, 8.834, 11.279], [2.126, 0.716, 7.394], [4.109, 0.873, 12.34], [10.372, 8.39, 17.871], [6.137, 9.443, 5.781], [7.941, 2.869, 10.992], [1.463, 6.953, 9.71], [3.732, 10.418, 11.088], [7.943, 0.712, 14.968], [1.575, 5.406, 11.835], [5.452, 5.758, 6.904], [6.856, 3.715, 11.862], [3.242, 7.932, 6.112], [4.287, 6.706, 6.297], [5.023, 9.583, 10.544], [4.372, 2.923, 6.306], [5.309, 5.519, 8.51], [2.85, 3.999, 14.856], [8.455, 7.118, 12.052], [4.593, 9.68, 21.885], [6.319, 8.441, 21.439], [2.909, 3.309, 23.63], [4.659, 4.723, 24.116], [4.498, 0.583, 20.013], [9.883, 3.081, 21.578], [4.659, 9.97, 24.129], [6.413, 5.835, 23.836], [9.845, 8.273, 21.526], [9.908, 3.305, 23.634], [1.159, 4.72, 24.116], [1.212, 5.755, 20.362], [9.851, 1.763, 19.83], [2.909, 0.583, 23.833], [1.135, 0.462, 20.298], [4.658, 8.596, 25.601], [8.205, 0.532, 20.513], [8.155, 3.348, 25.588], [8.342, 5.704, 20.007], [4.726, 7.031, 21.828], [9.91, 2.054, 25.218], [2.908, 8.557, 23.646], [4.655, 3.351, 25.587], [1.16, 9.969, 24.129], [7.869, 7.096, 18.547], [9.992, 4.344, 19.945], [1.214, 9.689, 21.961], [2.925, 2.999, 21.549], [6.421, 10.136, 20.073], [8.161, 4.721, 24.119], [1.158, 6.155, 25.647], [8.097, 9.639, 22.027], [4.66, 0.912, 25.646], [6.406, 3.311, 23.632], [6.406, 8.558, 23.646], [1.059, 1.893, 21.78], [2.853, 9.707, 19.936], [1.16, 0.911, 25.648], [1.162, 3.349, 25.586], [2.102, 5.339, 14.352], [2.909, 7.302, 25.225], [3.01, 6.892, 20.088], [8.164, 6.155, 25.649], [9.909, 0.578, 23.838], [6.411, 0.583, 23.835], [1.144, 4.43, 21.968], [7.47, 2.452, 19.828], [6.353, 5.02, 20.392], [5.657, 7.422, 19.693], [9.91, 5.833, 23.831], [9.907, 8.554, 23.644], [4.659, 6.156, 25.645], [6.479, 3.199, 21.46], [8.158, 9.968, 24.131], [6.409, 2.059, 25.216], [8.046, 1.602, 17.45], [2.914, 8.389, 21.522], [10.106, 5.697, 13.506], [8.209, 1.829, 22.039], [2.91, 2.059, 25.215], [8.144, 4.428, 18.19], [2.908, 5.835, 23.831], [8.254, 4.458, 21.92], [2.766, 1.671, 20.065], [6.371, 0.846, 16.264], [8.159, 0.91, 25.651], [9.911, 7.301, 25.225], [1.159, 8.596, 25.601], [6.411, 7.304, 25.227], [1.198, 7.196, 21.793], [8.154, 8.595, 25.602], [4.594, 4.448, 21.923], [8.905, 2.856, 18.366], [5.744, 2.752, 16.798], [4.961, 2.593, 19.225], [4.624, 0.282, 17.734], [4.54, 5.728, 20.364], [10.026, 6.863, 20.063], [5.234, 1.246, 14.725], [0.5, 10.128, 13.414], [1.302, 1.566, 16.61], [4.692, 5.244, 18.517], [3.752, 9.465, 16.69], [3.801, 4.406, 16.088], [2.891, 2.591, 17.634], [6.84, 9.414, 17.167], [9.339, 10.195, 14.381], [4.362, 8.147, 17.733], [2.968, 4.486, 20.143], [6.394, 7.768, 17.765], [2.552, 0.392, 16.019], [2.174, 8.264, 16.358], [1.696, 2.925, 15.422], [9.839, 9.78, 20.184], [1.107, 0.712, 18.136], [1.372, 6.075, 18.207], [4.824, 1.899, 21.62], [3.611, 3.125, 13.727], [7.653, 4.723, 12.881], [10.434, 6.502, 15.93], [10.477, 0.892, 15.661], [4.41, 3.5, 17.721], [7.978, 7.223, 21.41], [0.843, 7.295, 17.072], [6.248, 6.759, 16.441]]}, "run_times": ["melt and quench of 2 cells with the learned potential PET-MAD, 64 runs (177 atoms): 2,484 to 8,202 s each on 4 vCPUs (AMD EPYC, Intel Xeon).", "r²SCAN relaxation, 128 runs (177 atoms): 149 to 1,150 s each on 16 vCPUs (AMD EPYC, Intel Xeon).", "HSE06 single point, 4 runs (177 atoms): 838 to 1,922 s each on 16 vCPUs (AMD EPYC, Intel Xeon)."]}